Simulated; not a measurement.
{"formula": "Ba8NiAu2Zn", "space_group": "P2/m", "property": "Mössbauer parameters", "of": {"nucleus": "197Au"}, "method": {"name": "r²SCAN", "program": "dft", "known_error": "Those of linear gold(I) were 11 to 38% too small, and those of square-planar gold(III) up to 1.9 mm/s off, most of all where the measured one is near zero. These runs use the DFT code's usual PAW data, as the ground state did."}, "notes": ["The hyperfine field rests on the calculated magnetic order, leaves out its orbital and dipolar parts, which can be as large, and isn't given as a value. It has hardly been tested at this nucleus, and may be several times off.", "Spin–orbit coupling is left out, which can move the gradients at and beside Au. In our tests it moved some heavy elements' by next to nothing, and Bi's in Bi₂Se₃ by over half.", "The gradients are those of the magnetic state, whose order, uneven filling of the orbitals or slight distortion can give a site a gradient or an asymmetry that the structure's symmetry forbids.", "The line was fitted to shifts from −1.47 to +2.45 mm/s, so one outside that range may be further off."], "caution": "The crystal's structure or ground state is in some doubt; see the notes after the results.", "structure": {"cell": {"a": 7.67, "b": 9.694, "c": 7.806, "beta": 91.12}, "sites": [["Ba", "2m", 0.277, 0, 0.6958], ["Ba", "2n", 0.2896, 0.5, 0.6822], ["Ba", "4o", 0.2085, 0.2303, 0.184], ["Ni", "1a", 0, 0, 0], ["Au", "2l", 0.5, 0.246, 0.5], ["Zn", "1b", 0, 0.5, 0]], "relaxed_in": "r²SCAN", "starting_structure": "a calculated one from the Alexandria database"}, "values": {"sites": {"Au": {"isomer_shift_mm_per_s": null, "quadrupole_splitting_mm_per_s": 0.24, "Vzz_1e21_V_per_m2": 2.16, "asymmetry": 0.52, "Vzz_axis": "along b", "contact_hyperfine_field_T": null}}}, "ground_state": {"method": "r²SCAN", "program": "dft", "energy_above_hull_meV_per_atom": null, "magnetic_order": "ferromagnetic", "kind_of_order_is_decided_in_this_method": false}, "notes_on_the_results": {"notes": ["The parameters are for atoms at rest. Velocities are for the γ ray of 77.3 keV. The splitting has the sign of eQVzz, for the ground level's tabulated quadrupole moment Q of +547 mb (Stone, IAEA, INDC(NDS)-0833, 2021).", "At Au the isomer shift comes out as +8.61 mm/s.", "At Au, a coarser mesh of k-points changes the quadrupole splitting by 0.02 mm/s.", "At Au the calculation gives a contact hyperfine field of +17.1 T, counted as positive along the crystal's net spin moment.", "The isomer shift is against a source in Pt, from the density at the nucleus by a straight line that is fitted to the measured shifts of 12 sites. It misses those by nearly a fifth of their range, so the shift isn't given as a value.", "The remaining notes are on the crystal's structure and ground state.", "The magnetic order is undecided, since no order with opposed spins was tried. DFT often gives a metal weak moments that the real one lacks, so this one's may not be real.", "We don't give the energy above the hull, which is in doubt."]}, "run_times": {"this_property": ["r²SCAN single point with electric field gradients (12 atoms, 320 k-points, spin-polarised): 6.4 min on 16 vCPUs (Intel Xeon).", "r²SCAN single point with electric field gradients on a coarser k-mesh as a check (12 atoms, 150 k-points, spin-polarised): 4.1 min on 16 vCPUs (Intel Xeon).", "Together these used 2.8 vCPU-hours."]}}